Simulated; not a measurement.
{"formula": "Mg2Zr3TiC2", "space_group": "P3m1", "property": "relaxed structure and formation energy", "method": {"name": "r²SCAN", "program": "dft", "known_error": "On alloys and other crystals with few anions or none in our tests, it missed measured formation enthalpies by 0.05 eV per atom and volumes by 1.5% on average. Its competing phases and elements may have used any of our builds. Put on one zero, their energies agreed within 0.13 meV per atom in nine of ten, but about one magnetic run in fifty ended in another state."}, "notes": ["A learned potential took the relaxation's first steps, and DFT finished it. No distortion of lower symmetry was looked for, except any that an order of spins or orbitals brings, so the crystal may be unstable against one.", "The hull is built from a list of measured and predicted phases of these elements, in the same method. Most of those were relaxed by a learned potential and then loosely by DFT, which in a few left the potential's cell as it was.", "In our tests the cohesive energies of 22 transition metals missed by 0.4 eV per atom on average, and a compound carries its elements' errors in proportion.", "The states at the Fermi level are averaged over about 0.1 eV.", "A label such as Mg1 counts that element's sites, in the structure's order.", "Our list of phases has no other structure of this formula, so none was compared."], "caution": "Some of these results are doubtful; see the notes after them.", "values": {"formation_energy_eV_per_atom": -0.505, "energy_above_hull_meV_per_atom": 59, "cohesive_energy_eV_per_atom": 5.56, "band_gap_eV": 0.0, "states_at_fermi_level_per_eV_per_atom": 0.69, "unenhanced_sommerfeld_coefficient_mJ_per_K2_per_mol_of_atoms": 1.63, "density_g_per_cm3": 4.49, "volume_Å3_per_atom": 18.23, "magnetic_order": "ferromagnetic", "kind_of_order_is_decided_in_this_method": false, "net_moment_μB_per_formula_unit": 0.39, "dimensions_of_bonding": 3, "is_polar": true, "nearest_neighbours_Å": {"Ti–C": 2.15, "Zr–C": 2.27, "Mg–Ti": 3.2, "Mg–Mg": 3.28}, "neighbours": {"Mg1": "3 Ti at 3.20 Å, 6 Mg at 3.28 Å and 3 Zr at 3.35 Å [anticuboctahedron]", "Mg2": "6 Mg at 3.28 Å and 6 Zr (3 at 3.33 and 3 at 3.34 Å) [anticuboctahedron]", "Zr1": "3 C at 2.30 Å, 3 Ti at 3.00 Å, 6 Zr at 3.28 Å and 3 Mg at 3.33 Å", "Zr2 and Zr3": "3 C at 2.27 Å, 9 Zr at 3.15 to 3.28 Å and 3 Mg at 3.34 to 3.35 Å", "Ti": "3 C at 2.15 Å, 3 Zr at 3.00 Å, 3 Mg at 3.20 Å and 6 Ti at 3.28 Å", "C1": "3 Ti at 2.15 Å and 3 Zr at 2.30 Å [CTi₃Zr₃ octahedron, angles 85 to 99°]", "C2": "6 Zr at 2.27 Å [CZr₆ octahedron]"}, "lowest_mixture_of_other_formulas": [{"formula": "MgZr2C", "space_group": "R-3m", "share_of_atoms": 0.667, "formation_energy_eV_per_atom": -0.561, "structure_is_from": "Alexandria"}, {"formula": "Ti3C2", "space_group": "Fddd", "share_of_atoms": 0.208, "formation_energy_eV_per_atom": -0.903, "structure_is_from": "Alexandria"}, {"formula": "MgZr", "space_group": "P4/nmm", "share_of_atoms": 0.083, "formation_energy_eV_per_atom": -0.023, "structure_is_from": "OQMD"}, {"formula": "Mg", "share_of_atoms": 0.042}], "energy_above_that_mixture_meV_per_atom": 59}, "structure": {"cell": {"a": 3.276, "c": 15.693}, "sites": [["Mg", "1a", 0, 0, 0], ["Mg", "1b", "1/3", "2/3", 0.4877], ["Zr", "1a", 0, 0, 0.313], ["Zr", "1a", 0, 0, 0.6632], ["Zr", "1b", "1/3", "2/3", 0.824], ["Ti", "1b", "1/3", "2/3", 0.1646], ["C", "1c", "2/3", "1/3", 0.2301], ["C", "1c", "2/3", "1/3", 0.7435]], "relaxed_in": "r²SCAN", "before_relaxation": {"source": "a calculated one, made by putting other elements into a structure from the Materials Project or the Crystallography Open Database and relaxing it with the learned potential PET-OMat", "space_group": "P3m1", "cell": {"a": 3.28, "c": 15.601}, "sites": [["Mg", "1a", 0, 0, 0], ["Mg", "1b", "1/3", "2/3", 0.4886], ["Zr", "1a", 0, 0, 0.3137], ["Zr", "1a", 0, 0, 0.6634], ["Zr", "1b", "1/3", "2/3", 0.8252], ["Ti", "1b", "1/3", "2/3", 0.1646], ["C", "1c", "2/3", "1/3", 0.231], ["C", "1c", "2/3", "1/3", 0.7443]]}}, "notes_on_the_results": {"notes": ["Through its 3 C, Zr1 shares edges with 3 Ti, and corners with 6 Zr (Zr–C–Zr 91°) and 3 Ti. Through their 3 C, Zr2 and Zr3 each share edges with 3 Zr, and corners with 9 Zr (Zr–C–Zr 92 to 180°). Through its 3 C, Ti shares edges with 3 Zr, and corners with 3 Zr and 6 Ti (Ti–C–Ti 99°). That count leaves out Mg.", "The formation energy is relative to hcp Mg, ω-Zr (lower in r²SCAN than its usual form), ω-Ti (lower in r²SCAN than its usual form) and graphite.", "The magnetic order is undecided, since the lowest states are too close to rank with confidence. DFT often gives a metal weak moments that the real one lacks, so this one's may not be real."]}, "run_times": {"relaxation_and_ground_state": ["The learned potential PET-MAD, first guess at the structure, which DFT may not use (8 atoms): 13 s on 4 vCPUs (AMD EPYC).", "r²SCAN single point, 8 runs (8 atoms): from 11 s (324 k-points, light settings) to 34 s (324 k-points, spin-polarised, light settings) on 4 vCPUs (AMD EPYC), summing to 3.0 min.", "r²SCAN single point, 3 runs (spin-polarised): from 33 s (8 atoms, 900 k-points) to 57 s (16 atoms, 162 k-points, light settings) on 16 vCPUs (AMD EPYC), summing to 2.3 min.", "r²SCAN relaxation (8 atoms, 288 k-points, spin-polarised, 5 steps): 25 s on 16 vCPUs (AMD EPYC).", "r²SCAN single point with band energies (8 atoms, 900 k-points, bands at 182 k-points, spin-polarised): 20 s on 16 vCPUs (AMD EPYC).", "Together these used 62 vCPU-minutes."]}}